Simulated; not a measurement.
{"formula": "NiSbBO5", "space_group": "C2/c", "property": "magnetic ordering temperature, exchange couplings and magnons", "method": {"name": "r²SCAN+U (U = 2.4 eV on Ni) fit to collinear orders' energies, with a classical Monte Carlo", "program": "The DFT code and UppASD 6.0.2", "known_error": "On oxides and fluorides with a U it was mostly too low, and came within a quarter of the measured ordering temperature for 7 of 9 in our first test but only 1 of 11 in a second, where it gave 0.1 to 2 times the measured one, and it was far too high for a ferromagnetic iodide."}, "notes": ["These values belong to the calculated collinear order, which may well not be the real one, and another order would have others.", "The couplings are from the energies of collinear orders, with the relaxed crystal held. 16 runs were made, in cells of up to 32 atoms. The k-meshes have 30 to 63 points.", "The model leaves out anisotropy, which can hold a collinear order against a small gain.", "The Curie–Weiss temperature is much rougher than an ordering temperature, and can have the wrong sign where couplings compete.", "A coupling's neighbours are the number of such pairs that an atom of its first site has, on average.", "With the same couplings, quantum spins S would have mean-field and Curie–Weiss temperatures (S + 1)/S times as large as these classical ones.", "With a U the couplings and magnons may still be too strong. Classical spins order too low, which can hide that in the temperature.", "The values leave out spin–orbit coupling.", "The remaining notes are on the crystal's structure and ground state.", "In our tests on oxides of divalent Mn or Ni, the gap in r²SCAN with a U was mostly too narrow, by up to 1.8 eV.", "r²SCAN+U can choose the wrong magnetic order, or give one to a crystal that really has none."], "caution": "Some of these results are doubtful; see the notes after them.", "values": {"neel_temperature_K": null, "mean_field_temperature_K": null, "curie_weiss_temperature_K": -7.1, "model_keeps_the_order": false, "magnon_bandwidth_meV": null, "mean_spins_with_what_they_induce_μB": {"Ni": 2.0}, "chief_couplings": [{"pair": "Ni–Ni", "distance_Å": 3.94, "neighbours": 2, "spins": "opposed", "J_meV": -0.09}, {"pair": "Ni–Ni", "distance_Å": 5.06, "neighbours": 4, "spins": "parallel", "J_meV": -0.04}, {"pair": "Ni–Ni", "distance_Å": 6.18, "neighbours": 2, "spins": "opposed", "J_meV": -0.74}, {"pair": "Ni–Ni", "distance_Å": 6.26, "neighbours": 2, "spins": "parallel", "J_meV": -0.02}]}, "structure": {"cell": {"a": 6.263, "b": 7.943, "c": 7.098, "beta": 115.38}, "sites": [["Ni", "4e", 0, 0.3529, 0.25], ["Sb", "4a", 0, 0, 0], ["B", "4e", 0, 0.6845, 0.25], ["O", "4e", 0, 0.1056, 0.25], ["O", "8f", 0.1238, 0.2095, 0.6563], ["O", "8f", 0.1633, 0.4361, 0.9086]], "relaxed_in": "r²SCAN+U (U = 2.4 eV on Ni)", "starting_structure": "a calculated one from the Alexandria database"}, "ground_state": {"method": "r²SCAN+U", "program": "dft", "energy_above_hull_meV_per_atom": 137, "magnetic_order": "antiferromagnetic"}, "notes_on_the_results": {"notes": ["They are fitted to E = −Σ J e·e over pairs of unit vectors, so a positive J favours parallel spins. There are 7 couplings, out to 7.1 Å, which take in those of longer bonds. Of the couplings, 3 are too small to tell from none, and taken as none. The fit has no separate term for one bond within that reach, at 6.64 Å, so its coupling is either missing or taken in by others. The fit misses the energies by 0.01 meV per spin, where those energies span 1.7 meV per spin.", "All of one atom's couplings add up to: Ni +1.47 meV. In such a sum each counts as positive where it favours this order. In the model, parallel spins lie 1.7 meV per spin above this order, with the structure held.", "Cooled in UppASD, the model ends in a spiral or canted state, 0.03 meV per spin below this order. That gain is 3.4% of the cooled state's energy. In that state the Ni–Ni pairs at 3.94 Å that are opposed in this order have a mean cosine of −0.32, and the Ni–Ni pairs at 5.06 Å that are parallel in this order have a mean cosine of +0.20.", "In a classical Monte Carlo (UppASD) the cooled state orders at 1.2 K, against 5.8 K in mean field. Since that state isn't the collinear order that was calculated, neither of its temperatures is given as a value. In two directions or three the order has next to no stiffness against a slow twist, since its couplings are weak there, or cancel. The Monte Carlo's figure then rests on what little holds the order together, and on the shape of the sample that was simulated, so it isn't given as a value. Whether and where the real crystal orders would also depend on quantum fluctuations and on the anisotropy, which is left out."]}, "run_times": {"this_property": ["r²SCAN+U single point, 2 runs (16 atoms, 63 k-points, spin-polarised): 16 to 23 s each on 4 vCPUs (AMD EPYC).", "r²SCAN+U single point, 14 runs (32 atoms, spin-polarised): from 10 s (32 k-points) to 18 s (30 k-points) on 16 vCPUs (AMD EPYC), summing to 3.1 min.", "UppASD, classical Heisenberg Monte Carlo temperature scan with the model's ground state (2 spins and 10 couplings per cell, supercells of some thousands of spins): 37 s on 16 vCPUs (AMD EPYC).", "Together these used 62 vCPU-minutes."]}}